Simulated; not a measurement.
{"formula": "Li2SrAsH", "space_group": "Cmcm", "property": "band gap", "method": {"name": "HSE06, without phonons or spin–orbit coupling, but for the values that name the coupling", "program": "dft", "known_error": "In our tests on 150 semiconductors to which it gave 1 to 4 eV, HSE06 missed the measured gap by 0.3 eV on average, and was up to about 1 eV too narrow in ionic ones."}, "notes": ["HSE06's band edges were sought on its k-mesh, at points where the ground state's bands lie at or near their edges, and where its own levels pointed to a narrower gap. So a place that symmetry doesn't fix is usually taken from those bands, and is only rough.", "In our tests on 16 gaps under 4 eV, HSE06 with the coupling was 0.2 eV narrower than measured on average, and it can be 1 eV narrower in an ionic crystal.", "Coordinates of k are in the reciprocal axes of the conventional cell."], "values": {"band_gap_eV": 1.85, "gap_type": "indirect", "valence_top_at": "zone-boundary point k = (0, 1, 0)", "conduction_bottom_at": "near k = (0.4, 0, 0)", "least_direct_gap_eV": 2.16, "least_direct_gap_at": "Γ", "band_gap_with_spin_orbit_eV": 1.77}, "structure": {"cell": {"a": 4.236, "b": 11.128, "c": 7.307}, "sites": [["Li", "8f", 0, 0.1662, 0.0625], ["Sr", "4c", 0, 0.4343, 0.25], ["As", "4c", 0, 0.7154, 0.25], ["H", "4a", 0, 0, 0]], "relaxed_in": "r²SCAN", "starting_structure": "a calculated one from the Alexandria database"}, "ground_state": {"method": "r²SCAN", "program": "dft", "energy_above_hull_meV_per_atom": 25, "band_gap_eV": 1.64, "magnetic_order": "none"}, "notes_on_the_results": {"notes": ["The gap with spin–orbit coupling is HSE06's, less the 0.08 eV that the coupling takes from the gap in r²SCAN on this structure."]}, "run_times": {"this_property": ["HSE06 single point with band energies (10 atoms, 48 k-points, bands at 4 k-points): 8 s on 16 vCPUs (AMD EPYC).", "r²SCAN+SOC single point with band energies (10 atoms, 48 k-points, with a search for the band edges over many further k-points): 5 s on 16 vCPUs (Intel Xeon).", "Together these used 3.5 vCPU-minutes.", "Of these, the runs added for a study of the band edges with spin–orbit coupling (methods run: r²SCAN+SOC) used 80 vCPU-seconds.", "A calculation may also rest on runs that weren't added for it."]}}